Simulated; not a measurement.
{"material": "amorphous Ge₆₉Nb₂₆Ti₅ oxide", "family": "optical oxide films and glasses", "design": {"base": "Ge", "second": "Nb", "second_percent": 26, "third": "Ti", "third_percent": 5, "fourth": null, "fourth_percent": 0}, "nominal_atomic_percent": {"Ge": 22.04, "Nb": 8.31, "O": 68.05, "Ti": 1.6}, "method": "One cell of this glass, which learned potentials quenched from the melt and DFT then relaxed. One cell's values scatter about the glass's. Springs kept the hot anions from pairing. So fast a quench leaves more disorder than a real glass has, and the composition may really crystallise or unmix. VASP then calculated the cells in r²SCAN+rVV10 at one k-point, without spin. A cell counts as relaxed if no force is over 0.15 eV/Å. A learned potential proposes how the ions follow a strain or a field, and directions in which it slides are pinned. That can leave one cell's modulus a fifth too high. The moduli are Voigt's averages, an upper bound. Neighbours are counted within 1.32 times the cation's usual distance to its three nearest anions, and their means are over the cations. The mean bond length averages each kind of bond's median. The formation energy is from the elements' crystals and molecules, whose runs had their own cutoff and k-meshes, with no correction. The electrons' responses are plain r²SCAN's. The spectrum is of independent electrons on a finer mesh, with the empty bands raised by HSE06's shift. Tauc's line is fitted where α is 30,000 to 200,000 per cm, and no gap is given where it ends well below the cells' lowest transitions. The index is at 633 nm, from ε∞ in a finite field, with that spectrum's dispersion.", "check_against_measurements": {"summary": "Against measurements on dense films and bulk glasses of oxides and oxynitrides, this method's mean error, and its root-mean-square error in a change, were: density 1% low and 5% (45 cases); Young's modulus 18% low and 21% (29 cases); index 1% high and 3% (34 cases); dielectric constant κ 3% low and 37% (76 cases); Tauc gap 13% low and 23% (31 cases, and 1 with no value). Over amorphous materials of all sorts, they were 1% high and 2% for 50 bond lengths, and 1% high and 13% for 53 coordination numbers. No formation energy or thermal conductivity was compared.", "properties": {"density": {"bar": "met", "least_change_taken_as_resolved": "12%"}, "Young's modulus": {"bar": "missed, with an error in a change of 21% (23% among films), against a bar of 11% and 64% for predicting no change", "least_change_taken_as_resolved": "26%"}, "refractive index": {"bar": "missed, with an error in a change of 4.1% among films, against a bar of 3.5% and 19% for predicting no change", "least_change_taken_as_resolved": "7%"}, "dielectric constant κ": {"bar": "missed, with an error in a change of 37% (45% among films), against a bar of 15% and 90% for predicting no change", "least_change_taken_as_resolved": "57%"}, "Tauc gap": {"bar": "missed, with an error in a change of 23%, against a bar of 9% and 39% for predicting no change", "least_change_taken_as_resolved": "26%"}, "mean bond length": {"bar": "missed, with an error in a change of 2.7% among films, against a bar of 2% and 22% for predicting no change", "least_change_taken_as_resolved": "4%"}, "mean coordination number": {"bar": "missed, with an error in a change of 13% (15% among films), against a bar of 10% and 69% for predicting no change", "least_change_taken_as_resolved": "17%"}}}, "atoms_in_the_cell": {"Ge": 22, "Nb": 8, "O": 68, "Ti": 2}, "density_g_per_cm3": 3.922, "youngs_modulus_gpa": 54.066, "mean_coordination": 4.438, "mean_bond_length_angstrom": 1.819, "formation_energy_ev_per_atom": -2.102, "static_dielectric_constant": 10.262, "refractive_index": 1.827, "tauc_gap_ev": 4.506, "bulk_modulus_gpa": 30.666, "shear_modulus_gpa": 22.413, "electronic_dielectric_constant": 3.225, "hse06_gap_between_levels_at_gamma_ev": 4.044, "failures": [], "structure_from_the_learned_potential": {"cubic_cell_side_angstrom": 11.613, "positions_angstrom": {"Ge": [[9.008, 2.497, 2.8], [8.15, 10.461, 7.464], [9.438, 0.599, 5.105], [4.406, 2.838, 8.656], [4.522, 8.408, 2.672], [10.907, 7.258, 9.111], [2.712, 2.93, 6.076], [8.078, 5.327, 1.943], [10.122, 4.952, 11.292], [8.98, 9.318, 0.394], [11.205, 2.816, 4.971], [1.541, 5.004, 11.357], [6.27, 0.611, 9.478], [10.424, 10.962, 9.745], [4.484, 7.279, 5.46], [3.597, 4.479, 3.638], [1.907, 7.939, 1.134], [8.559, 7.452, 7.046], [0.63, 5.535, 4.228], [7.186, 3.96, 11.017], [8.645, 0.775, 0.047], [1.583, 8.383, 5.506]], "Nb": [[5.946, 5.738, 8.346], [3.1, 11.581, 2.179], [11.216, 10.209, 2.72], [3.877, 10.052, 10.751], [1.512, 11.56, 4.949], [1.027, 4.659, 8.103], [9.579, 7.547, 3.659], [1.393, 9.763, 8.319]], "O": [[3.186, 0.21, 4.31], [7.458, 1.401, 10.494], [5.49, 9.166, 10.975], [9.726, 5.237, 1.351], [4.864, 0.032, 10.331], [2.692, 4.113, 0.608], [5.337, 6.874, 6.9], [4.079, 5.815, 4.636], [1.298, 9.65, 4.342], [5.763, 1.78, 8.302], [1.819, 4.639, 3.349], [7.992, 3.93, 3.012], [3.757, 3.06, 4.71], [1.262, 11.582, 2.735], [3.134, 9.773, 8.999], [10.092, 0.754, 10.678], [10.253, 6.537, 10.549], [9.71, 8.743, 1.879], [2.125, 4.5, 6.539], [0.717, 9.132, 1.584], [9.711, 10.869, 8.155], [11.286, 5.973, 7.987], [1.285, 6.728, 5.256], [1.973, 5.252, 9.663], [7.988, 6.785, 2.894], [11.32, 4.508, 5.324], [2.896, 7.702, 2.603], [10.024, 2.029, 5.974], [10.7, 2.762, 3.282], [4.353, 10.142, 2.351], [8.778, 2.122, 1.128], [5.602, 6.725, 9.863], [0.027, 4.123, 11.233], [7.612, 8.907, 6.864], [3.981, 2.877, 10.328], [0.665, 8.326, 9.389], [10.159, 9.52, 10.713], [10.201, 9.228, 4.168], [2.788, 11.051, 0.379], [4.575, 4.18, 2.272], [6.933, 10.847, 8.636], [0.611, 8.752, 6.896], [8.451, 1.16, 3.767], [11.027, 11.595, 4.532], [7.082, 5.483, 0.472], [8.009, 10.797, 0.461], [8.224, 11.364, 5.972], [10.308, 11.329, 1.76], [6.072, 3.074, 0.382], [7.745, 6.071, 7.717], [0.279, 3.135, 8.31], [1.128, 6.477, 0.62], [5.289, 8.245, 4.231], [9.667, 8.097, 8.233], [5.491, 7.572, 1.506], [2.989, 8.477, 11.506], [3.803, 1.579, 1.666], [1.717, 11.053, 6.704], [6.568, 4.267, 9.444], [7.915, 8.052, 11.473], [3.164, 2.124, 7.543], [3.237, 8.38, 6.049], [1.217, 2.041, 5.328], [8.901, 3.892, 10.637], [4.629, 4.408, 7.856], [11.069, 6.487, 3.316], [0.501, 11.06, 9.294], [9.17, 7.065, 5.439]], "Ti": [[6.21, 7.552, 11.464], [4.243, 3.124, 0.66]]}}, "structure_relaxed_by_dft": {"cubic_cell_side_angstrom": 11.427, "positions_angstrom": {"Ge": [[8.802, 2.569, 2.893], [8.055, 10.21, 7.459], [9.195, 0.602, 5.148], [4.348, 2.567, 8.511], [4.416, 8.315, 2.571], [10.708, 7.217, 9.003], [2.772, 2.876, 6.009], [7.853, 5.216, 1.877], [10.076, 4.802, 11.179], [8.753, 9.102, 0.277], [11.01, 2.789, 5.069], [1.586, 5.097, 11.059], [6.333, 0.505, 9.613], [10.353, 10.829, 9.569], [4.44, 7.231, 5.381], [3.593, 4.41, 3.561], [1.769, 7.871, 1.163], [8.408, 7.278, 6.989], [0.636, 5.448, 4.139], [7.244, 3.465, 10.756], [8.797, 0.711, 0.308], [1.519, 8.288, 5.402]], "Nb": [[5.884, 5.416, 8.175], [2.91, 0.036, 1.964], [10.896, 10.164, 2.671], [3.885, 9.838, 10.664], [1.499, 11.412, 4.818], [0.845, 4.751, 7.705], [9.365, 7.459, 3.574], [1.495, 9.621, 8.168]], "O": [[3.147, 0.143, 4.094], [7.565, 1.492, 10.437], [5.41, 8.791, 10.723], [9.544, 5.043, 1.4], [4.989, 11.423, 10.6], [3.107, 4.692, 0.278], [5.269, 6.657, 6.78], [4.082, 5.849, 4.391], [1.164, 9.518, 4.212], [5.683, 1.445, 8.296], [1.803, 4.527, 3.25], [7.73, 3.949, 3.102], [3.794, 2.994, 4.624], [1.1, 0.072, 2.648], [3.25, 9.668, 8.877], [10.106, 0.789, 10.562], [10.187, 6.399, 10.443], [9.479, 8.688, 1.831], [2.239, 4.478, 6.407], [0.584, 9.104, 1.558], [9.671, 10.748, 7.958], [10.863, 6.042, 7.695], [1.315, 6.604, 5.207], [1.672, 5.383, 9.312], [7.799, 6.727, 2.781], [11.218, 4.495, 5.406], [2.741, 7.696, 2.646], [9.804, 2.01, 6.047], [10.49, 2.865, 3.38], [4.248, 9.987, 1.967], [8.628, 2.22, 1.19], [5.427, 6.356, 9.688], [0.209, 4.005, 11.208], [7.409, 8.715, 6.787], [3.766, 2.713, 10.123], [0.713, 8.222, 9.248], [10.04, 9.365, 10.517], [9.923, 9.185, 4.101], [2.535, 10.915, 0.225], [4.577, 4.068, 2.217], [7.066, 10.534, 8.857], [0.545, 8.649, 6.796], [8.235, 1.192, 3.799], [10.784, 0.063, 4.473], [6.958, 5.211, 0.365], [7.837, 10.626, 0.312], [7.965, 11.174, 5.99], [9.927, 11.336, 1.691], [5.929, 2.869, 0.339], [7.682, 5.825, 7.599], [0.198, 3.18, 7.952], [0.977, 6.428, 0.644], [5.169, 8.299, 4.16], [9.353, 8.055, 8.26], [5.311, 7.29, 1.481], [2.89, 8.323, 11.351], [3.437, 1.714, 1.54], [1.77, 10.853, 6.546], [6.524, 3.946, 9.243], [7.787, 7.749, 11.248], [3.134, 1.874, 7.368], [3.166, 8.303, 6.012], [1.228, 2.03, 5.257], [8.94, 3.767, 10.372], [4.631, 4.068, 7.587], [10.891, 6.427, 3.257], [0.63, 10.929, 9.135], [9.011, 6.971, 5.353]], "Ti": [[6.074, 7.166, 11.263], [4.173, 3.177, 0.551]]}}, "run_times": ["melt and quench on the learned potential PET-MAD-S 1.6 (with VASP's single points, to correct its pressure), 6 runs (97 to 100 atoms): 8,097 to 15,372 s each on 4 vCPUs (AMD EPYC).", "r²SCAN+rVV10 relaxation in VASP, 6 runs (97 to 100 atoms): 1,134 to 4,943 s each on 16 vCPUs (AMD EPYC, Intel Xeon).", "r²SCAN response to a field in VASP, 4 runs (97 to 100 atoms): 2,733 to 4,540 s each on 16 vCPUs (AMD EPYC).", "r²SCAN+rVV10 force constants in VASP, 4 runs (97 to 100 atoms): 1,445 to 2,541 s each on 16 vCPUs (AMD EPYC).", "r²SCAN+rVV10 elastic constants in VASP, 6 runs (97 to 100 atoms): 2,150 to 4,508 s each on 16 vCPUs (AMD EPYC).", "HSE06 levels in VASP, 4 runs (97 to 100 atoms): 334 to 437 s each on 16 vCPUs (AMD EPYC).", "r²SCAN optical spectrum in VASP, 4 runs (97 to 100 atoms): 1,069 to 1,325 s each on 16 vCPUs (AMD EPYC).", "r²SCAN response to a field in VASP (again, by damped steps, as the Born charges had missed their sum rule), 2 runs (97 to 100 atoms): 5,067 to 5,975 s each on 16 vCPUs (AMD EPYC)."]}